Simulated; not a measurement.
{"formula": "TiF3", "space_group": "C2/c", "property": "refractive index and optical absorption", "method": {"name": "r²SCAN+U by independent particles, moved to HSE06's gap, without excitons, local fields, phonons or spin–orbit coupling", "program": "dft", "known_error": "We have no test on magnets, and in our tests on 54 other crystals with direct gaps over 1.2 eV, it missed the refractive index measured below the gap by 3% on average."}, "notes": ["In a magnet one shift for all transitions is crude, and those within an ion's own shell, which colour many such crystals, are missing.", "The onsets share the error of HSE06's gap. In our tests on 44 magnetic insulators of 3d metals, HSE06 missed the measured gap, mostly an edge of absorption, by 0.7 eV on average, and was usually too wide.", "Coordinates of k are in the reciprocal axes of the conventional cell.", "The remaining notes are on the crystal's structure and ground state.", "In our tests on five chlorides and bromides, the gap in r²SCAN with a U was up to 1.5 eV too narrow. We have tested no fluoride, whose gap may be several eV too narrow.", "r²SCAN+U can choose the wrong magnetic order, or give one to a crystal that really has none.", "A U can give moments to a compound with one d electron that really has none, as it does the metal SrVO₃, and VO₂, whose ions really pair.", "With a U, an order of the d orbitals can distort a crystal far more than it really does."], "values": {"refractive_index_at_long_wavelengths": 1.56, "electronic_permittivity": 2.44, "refractive_index_at_589_nm": 1.61, "refractive_index_at_589_nm_by_polarisation": {"perpendicular to the bc plane": 1.59, "along b": 1.6, "along c": 1.63}, "birefringence_at_long_wavelengths": 0.027, "birefringence_at_589_nm": 0.039, "abbe_number": null, "onset_of_direct_absorption_at_1_per_μm_eV": 3.02, "onset_above_band_gap_eV": 0.33, "onset_of_direct_absorption_at_10_per_μm_eV": 3.24, "direct_absorption_at_589_nm_per_μm": 0, "efficiency_of_an_ideal_solar_cell_0.5_μm_thick_by_direct_absorption_percent": 4.7}, "structure": {"cell": {"a": 8.956, "b": 5.312, "c": 5.487, "beta": 122.1}, "sites": [["Ti", "4c", 0.25, 0.25, 0], ["F", "4e", 0, 0.6458, 0.25], ["F", "8f", 0.2007, 0.051, 0.2444]], "relaxed_in": "r²SCAN+U (U = 1.4 eV on Ti)", "starting_structure": "a measured one from the Crystallography Open Database"}, "ground_state": {"method": "r²SCAN+U", "program": "dft", "energy_above_hull_meV_per_atom": 0, "magnetic_order": "ferromagnetic"}, "notes_on_the_results": {"notes": ["Every transition is moved up by 1.23 eV, which makes the least direct gap 2.72 eV, as in HSE06. The band gap in HSE06 is 2.69 eV, and without phonons nothing is absorbed between the two.", "The transition across r²SCAN+U's least direct gap, at the zone-boundary point k = (1, 0, 0), is forbidden or nearly so: its Kane energy 2|p|²/m is under 0.01 eV. No transition at that point up to 3.0 eV higher has a mean Kane energy of 1 eV.", "Some polarisation reaches 1 per μm at 2.94 eV, and at 3.14 eV all of them do, a spread of 0.20 eV.", "Up to 10 eV, the mean ε₂, smoothed, has peaks of 1.9 at 3.4 eV, 0.19 at 5.2 eV and 2.3 at 8.8 eV.", "The mean index rises by 0.0567 from 656 to 486 nm, for an Abbe number of 10.8, which doesn't count, since the crystal absorbs at or near those wavelengths.", "Sunlight (AM1.5G) offers 4.1 mA/cm² above the band gap of 2.69 eV, of which a film 500 nm thick on a mirror, with no reflection at its front, absorbs 2.2. With only the radiative loss of a perfect absorber with that gap, a film's efficiency would be 4.7%.", "The remaining notes are on the crystal's structure and ground state.", "The crystal's relaxation began in space group R-3c with 8 atoms in the primitive cell, and didn't keep that symmetry."]}, "run_times": {"this_property": ["HSE06 single point with band energies (8 atoms, 4×4×4 k-mesh, bands at 2 k-points, spin-polarised): 3.3 min on 16 vCPUs (AMD EPYC).", "r²SCAN+U single point with independent-particle optics, 2 runs (8 atoms, 392 k-points, spin-polarised): 29 s (1 k-point for the optics, 21 empty bands) and 3.7 min (35 empty bands) on 16 vCPUs.", "Together these used 2.0 vCPU-hours."]}}